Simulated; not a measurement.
{"material": "monolayer ZrSe₂ on TaC(100)", "family": "contacts to monolayer semiconductors", "design": {"channel": "ZrSe2", "contact": "TaC", "face": null}, "system": "monolayer ZrSe₂ on TaC(100)", "channel": "ZrSe₂", "contact": "TaC", "contact_structure": "rock salt", "contact_face": "(100)", "method": "One unstrained sheet on a slab of the contact, relaxed in r²SCAN+rVV10 by our DFT code, with 0.1 eV of Gaussian smearing, from a structure that the learned potential PET-MAD had chosen and relaxed. The free sheet's HSE06 band edges, with spin–orbit shifts from r²SCAN in VASP, are placed by the electrostatic potential at the sheet's innermost atoms. The values are the cells' weighted mean.", "check_against_measurements": {"summary": "Against published spectra of 18 monolayers on clean conductors (such as those of Bruix et al.), hole barriers were 0.20 eV off (root mean square, and 0.64 at worst), and the change from one channel to another 0.13 eV off, while three monolayer transistors' electron barriers (Xing et al. and Liu et al.) were 0.16 to 0.63 eV under the calculated ones. The change from one contact to another is much less sure: in those spectra it was 0.23 eV off, no better than predicting no change (0.20), and in devices, mostly of thicker flakes that were calculated as one sheet, it was 0.34 eV off against 0.42, a gain that rests on one laboratory's series, with only 5 of 14 large calculated changes measured at half their size or more. One more measured contact gave no result, as its relaxation didn't settle. A later comparison, with one spectrum each of MoSSe, WSSe, PtTe₂, phosphorene, arsenene and PbI₂ (such as that of Sakano et al.), was worse: their hole barriers were 0.38 eV off (0.73 for phosphorene), and a change of channel 0.41 eV, against 0.73 for predicting none. Beyond those, only the dichalcogenides of Mo and W, PtSe₂, InSe and GaSe were compared. The other properties, the metallic compounds and most of the other contacts weren't.", "properties": {"electron barrier": {"bar": "missed, with an error of 0.23 eV in a change of contact in spectra, against 0.20 for predicting no change, though it met the bar in devices and, over all the spectra, for a change of channel", "least_change_taken_as_resolved": "0.45 eV"}, "hole barrier": {"bar": "missed, with an error of 0.23 eV in a change of contact in spectra, against 0.20 for predicting no change, though it met the bar in devices and, over all the spectra, for a change of channel", "least_change_taken_as_resolved": "0.45 eV"}}, "failed": {"a barrier's change between two contacts, against spectra": "an error in a change of 0.23 eV, against a bar of 0.40 and 0.20 for predicting no change, though it beat that against devices"}}, "limits": "This is an ideal, clean and static contact to an undoped sheet, unlike a metal that is evaporated straight onto one. The free sheet's edges are moved rigidly, which leaves out the contact's screening of the gap and the mixing of their states. Barriers read from transistors can be far lower. Only pure Fe, Co and Ni have spin, and no charge density wave is looked for, though a contact's free top layer can relax into one. The sheet can shift one thin slab's work function by up to about 0.3 eV.", "caution": "Some of these results are doubtful; see the notes after them.", "definitions": "The electron barrier is the sheet's conduction edge less the Fermi level, and the hole barrier the Fermi level less its valence edge. The spacing is between the two facing planes of atoms. The work of separation parts the two without letting either relax.", "free_sheet": {"structure": "1T", "lattice_A": [3.792, 3.792], "ionisation_energy_eV": 6.015, "electron_affinity_eV": 4.972}, "values": {"electron_barrier_eV": 0.22, "hole_barrier_eV": 0.822, "work_function_of_slab_underside_eV": 3.713, "vacuum_level_change_on_adding_sheet_eV": 1.29, "rigid_work_of_separation_J_per_m2": 1.056, "spacing_between_outer_planes_A": 2.8}, "cells": [{"contact_thickness": "4 planes", "contact_strains": [0.0428, 0.0034], "area_A2": 62.27, "weight": 0.5, "values": {"electron_barrier_eV": 0.213, "hole_barrier_eV": 0.829, "work_function_of_slab_underside_eV": 3.707, "vacuum_level_change_on_adding_sheet_eV": 1.287, "rigid_work_of_separation_J_per_m2": 1.057, "spacing_between_outer_planes_A": 2.807}, "largest_force_eV_per_A": 0.008, "structure_from_learned_potential": {"cell_A": [[0.0, 6.568, 0.0], [-9.481, -3.284, 0.0], [0.0, 0.0, 26.696]], "symbols": ["Zr", "Se", "Se", "Zr", "Se", "Se", "Zr", "Se", "Se", "Zr", "Se", "Se", "Zr", "Se", "Se", "Ta", "Ta", "Ta", "Ta", "Ta", "Ta", "C", "C", "C", "C", "C", "C", "Ta", "Ta", "Ta", "Ta", "Ta", "Ta", "C", "C", "C", "C", "C", "C", "Ta", "Ta", "Ta", "Ta", "Ta", "Ta", "C", "C", "C", "C", "C", "C", "Ta", "Ta", "Ta", "Ta", "Ta", "Ta", "C", "C", "C", "C", "C", "C"], "positions_A": [[-7.903, 5.492, 18.174], [-7.9, 7.704, 19.687], [-6.042, 6.579, 16.5], [-4.109, 5.484, 18.151], [-4.121, 7.687, 19.691], [-2.288, 6.599, 16.506], [-6.002, 8.778, 18.116], [-5.995, 10.954, 19.695], [-4.035, 9.884, 16.506], [-0.321, 5.495, 18.116], [-0.327, 7.67, 19.696], [1.58, 6.604, 16.559], [-2.216, 8.769, 18.151], [-2.199, 10.972, 19.69], [-0.282, 9.863, 16.5], [0.03, -0.001, 13.578], [-3.1, 0.004, 13.613], [-6.291, 0.001, 13.629], [-0.027, 3.286, 13.629], [-3.219, 3.288, 13.614], [-6.349, 3.282, 13.577], [-7.9, -1.634, 13.734], [-1.578, 1.648, 13.736], [-4.737, 1.634, 13.741], [-7.9, 1.634, 13.738], [-1.582, 4.919, 13.741], [-4.741, 4.933, 13.737], [-7.901, 1.642, 11.452], [-1.58, 4.926, 11.452], [-4.74, 4.926, 11.452], [-7.901, -1.642, 11.452], [-1.58, 1.642, 11.452], [-4.74, 1.642, 11.452], [-6.32, 3.284, 11.532], [0.0, 0.0, 11.532], [-3.16, 0.0, 11.532], [-6.32, 0.0, 11.532], [0.0, 3.284, 11.532], [-3.16, 3.284, 11.532], [-6.32, 0.0, 9.342], [0.0, 3.284, 9.342], [-3.16, 3.284, 9.342], [-6.32, 3.284, 9.342], [0.0, 0.0, 9.342], [-3.16, 0.0, 9.342], [-4.74, 1.642, 9.238], [-7.901, 1.642, 9.238], [-1.58, 4.926, 9.238], [-4.74, -1.642, 9.238], [-7.901, -1.642, 9.238], [-1.58, 1.642, 9.238], [-4.74, -1.642, 7.202], [-7.901, -1.642, 7.202], [-1.58, 1.642, 7.202], [-4.74, 1.642, 7.202], [-7.901, 1.642, 7.202], [-1.58, 4.926, 7.202], [-3.16, 0.0, 7.0], [-6.32, 0.0, 7.0], [0.0, 3.284, 7.0], [-3.16, 3.284, 7.0], [-6.32, 3.284, 7.0], [0.0, 0.0, 7.0]]}, "structure_after_dft": {"cell_A": [[0.0, 6.568, 0.0], [-9.481, -3.284, 0.0], [0.0, 0.0, 26.696]], "symbols": ["Zr", "Se", "Se", "Zr", "Se", "Se", "Zr", "Se", "Se", "Zr", "Se", "Se", "Zr", "Se", "Se", "Ta", "Ta", "Ta", "Ta", "Ta", "Ta", "C", "C", "C", "C", "C", "C", "Ta", "Ta", "Ta", "Ta", "Ta", "Ta", "C", "C", "C", "C", "C", "C", "Ta", "Ta", "Ta", "Ta", "Ta", "Ta", "C", "C", "C", "C", "C", "C", "Ta", "Ta", "Ta", "Ta", "Ta", "Ta", "C", "C", "C", "C", "C", "C"], "positions_A": [[-7.9, 5.47, 18.13], [-7.901, 7.682, 19.619], [-6.039, 6.546, 16.463], [-4.112, 5.464, 18.111], [-4.128, 7.664, 19.632], [-2.288, 6.576, 16.465], [-6.003, 8.759, 18.047], [-6.001, 10.917, 19.644], [-4.031, 9.859, 16.464], [-0.316, 5.475, 18.048], [-0.322, 7.632, 19.645], [1.581, 6.593, 16.466], [-2.208, 8.749, 18.112], [-2.195, 10.948, 19.631], [-0.281, 9.831, 16.464], [0.023, -0.002, 13.592], [-3.121, 0.003, 13.627], [-6.304, 0.0, 13.642], [-0.016, 3.285, 13.642], [-3.2, 3.289, 13.627], [-6.344, 3.284, 13.592], [-7.901, -1.632, 13.688], [-1.578, 1.647, 13.694], [-4.742, 1.639, 13.697], [-7.9, 1.634, 13.694], [-1.578, 4.924, 13.698], [-4.743, 4.931, 13.695], [-7.901, 1.642, 11.454], [-1.58, 4.926, 11.454], [-4.74, 4.926, 11.454], [-7.901, -1.642, 11.454], [-1.58, 1.642, 11.454], [-4.74, 1.642, 11.454], [-6.32, 3.284, 11.548], [0.0, 0.0, 11.548], [-3.16, 0.0, 11.548], [-6.32, 0.0, 11.548], [0.0, 3.284, 11.548], [-3.16, 3.284, 11.548], [-6.32, 0.0, 9.357], [0.0, 3.284, 9.357], [-3.16, 3.284, 9.357], [-6.32, 3.284, 9.357], [0.0, 0.0, 9.357], [-3.16, 0.0, 9.357], [-4.74, 1.642, 9.241], [-7.901, 1.642, 9.241], [-1.58, 4.926, 9.241], [-4.74, -1.642, 9.241], [-7.901, -1.642, 9.241], [-1.58, 1.642, 9.241], [-4.74, -1.642, 7.212], [-7.901, -1.642, 7.212], [-1.58, 1.642, 7.212], [-4.74, 1.642, 7.212], [-7.901, 1.642, 7.212], [-1.58, 4.926, 7.212], [-3.16, 0.0, 7.043], [-6.32, 0.0, 7.043], [0.0, 3.284, 7.043], [-3.16, 3.284, 7.043], [-6.32, 3.284, 7.043], [0.0, 0.0, 7.043]]}}, {"contact_thickness": "5 planes", "contact_strains": [0.0428, 0.0034], "area_A2": 62.27, "weight": 0.5, "values": {"electron_barrier_eV": 0.227, "hole_barrier_eV": 0.815, "work_function_of_slab_underside_eV": 3.719, "vacuum_level_change_on_adding_sheet_eV": 1.293, "rigid_work_of_separation_J_per_m2": 1.054, "spacing_between_outer_planes_A": 2.794}, "largest_force_eV_per_A": 0.016, "structure_from_learned_potential": {"cell_A": [[0.0, 6.568, 0.0], [-9.481, -3.284, 0.0], [0.0, 0.0, 28.912]], "symbols": ["Zr", "Se", "Se", "Zr", "Se", "Se", "Zr", "Se", "Se", "Zr", "Se", "Se", "Zr", "Se", "Se", "Ta", "Ta", "Ta", "Ta", "Ta", "Ta", "C", "C", "C", "C", "C", "C", "Ta", "Ta", "Ta", "Ta", "Ta", "Ta", "C", "C", "C", "C", "C", "C", "Ta", "Ta", "Ta", "Ta", "Ta", "Ta", "C", "C", "C", "C", "C", "C", "Ta", "Ta", "Ta", "Ta", "Ta", "Ta", "C", "C", "C", "C", "C", "C", "Ta", "Ta", "Ta", "Ta", "Ta", "Ta", "C", "C", "C", "C", "C", "C"], "positions_A": [[-7.904, 5.493, 20.393], [-7.9, 7.706, 21.904], [-6.043, 6.579, 18.716], [-4.11, 5.486, 20.367], [-4.122, 7.688, 21.907], [-2.288, 6.599, 18.724], [-6.002, 8.779, 20.332], [-5.994, 10.955, 21.912], [-4.036, 9.884, 18.723], [-0.321, 5.496, 20.332], [-0.328, 7.67, 21.912], [1.579, 6.606, 18.776], [-2.216, 8.77, 20.367], [-2.199, 10.973, 21.906], [-0.281, 9.863, 18.716], [0.031, -0.002, 15.791], [-3.097, 0.003, 15.829], [-6.29, 0.0, 15.846], [-0.028, 3.286, 15.846], [-3.223, 3.287, 15.83], [-6.351, 3.282, 15.791], [-7.901, -1.635, 15.954], [-1.578, 1.648, 15.957], [-4.737, 1.634, 15.962], [-7.9, 1.634, 15.959], [-1.583, 4.919, 15.962], [-4.742, 4.933, 15.957], [-7.901, 1.642, 13.678], [-1.58, 4.926, 13.678], [-4.74, 4.926, 13.678], [-7.901, -1.642, 13.678], [-1.58, 1.642, 13.678], [-4.74, 1.642, 13.678], [-6.32, 3.284, 13.735], [0.0, 0.0, 13.735], [-3.16, 0.0, 13.735], [-6.32, 0.0, 13.735], [0.0, 3.284, 13.735], [-3.16, 3.284, 13.735], [-6.32, 0.0, 11.5], [0.0, 3.284, 11.5], [-3.16, 3.284, 11.5], [-6.32, 3.284, 11.5], [0.0, 0.0, 11.5], [-3.16, 0.0, 11.5], [-4.74, 1.642, 11.493], [-7.901, 1.642, 11.493], [-1.58, 4.926, 11.493], [-4.74, -1.642, 11.493], [-7.901, -1.642, 11.493], [-1.58, 1.642, 11.493], [-4.74, -1.642, 9.331], [-7.901, -1.642, 9.331], [-1.58, 1.642, 9.331], [-4.74, 1.642, 9.331], [-7.901, 1.642, 9.331], [-1.58, 4.926, 9.331], [-3.16, 0.0, 9.255], [-6.32, 0.0, 9.255], [0.0, 3.284, 9.255], [-3.16, 3.284, 9.255], [-6.32, 3.284, 9.255], [0.0, 0.0, 9.255], [-3.16, 3.284, 7.206], [-6.32, 3.284, 7.206], [0.0, 0.0, 7.206], [-3.16, 0.0, 7.206], [-6.32, 0.0, 7.206], [0.0, 3.284, 7.206], [-1.58, 4.926, 7.0], [-4.74, -1.642, 7.0], [-7.901, -1.642, 7.0], [-1.58, 1.642, 7.0], [-4.74, 1.642, 7.0], [-7.901, 1.642, 7.0]]}, "structure_after_dft": {"cell_A": [[0.0, 6.568, 0.0], [-9.481, -3.284, 0.0], [0.0, 0.0, 28.912]], "symbols": ["Zr", "Se", "Se", "Zr", "Se", "Se", "Zr", "Se", "Se", "Zr", "Se", "Se", "Zr", "Se", "Se", "Ta", "Ta", "Ta", "Ta", "Ta", "Ta", "C", "C", "C", "C", "C", "C", "Ta", "Ta", "Ta", "Ta", "Ta", "Ta", "C", "C", "C", "C", "C", "C", "Ta", "Ta", "Ta", "Ta", "Ta", "Ta", "C", "C", "C", "C", "C", "C", "Ta", "Ta", "Ta", "Ta", "Ta", "Ta", "C", "C", "C", "C", "C", "C", "Ta", "Ta", "Ta", "Ta", "Ta", "Ta", "C", "C", "C", "C", "C", "C"], "positions_A": [[-7.902, 5.468, 20.359], [-7.9, 7.681, 21.849], [-6.042, 6.547, 18.7], [-4.112, 5.463, 20.342], [-4.128, 7.665, 21.864], [-2.298, 6.577, 18.698], [-6.005, 8.756, 20.275], [-6.0, 10.915, 21.874], [-4.025, 9.86, 18.698], [-0.316, 5.472, 20.275], [-0.32, 7.631, 21.874], [1.579, 6.593, 18.697], [-2.21, 8.748, 20.342], [-2.192, 10.949, 21.863], [-0.28, 9.831, 18.7], [0.026, -0.002, 15.831], [-3.114, 0.004, 15.87], [-6.301, -0.001, 15.886], [-0.018, 3.283, 15.886], [-3.207, 3.288, 15.87], [-6.348, 3.283, 15.831], [-7.901, -1.632, 15.941], [-1.578, 1.646, 15.947], [-4.742, 1.639, 15.949], [-7.9, 1.634, 15.945], [-1.578, 4.924, 15.95], [-4.743, 4.93, 15.948], [-7.901, 1.642, 13.732], [-1.58, 4.926, 13.732], [-4.74, 4.926, 13.732], [-7.901, -1.642, 13.732], [-1.58, 1.642, 13.732], [-4.74, 1.642, 13.732], [-6.32, 3.284, 13.737], [0.0, 0.0, 13.737], [-3.16, 0.0, 13.737], [-6.32, 0.0, 13.737], [0.0, 3.284, 13.737], [-3.16, 3.284, 13.737], [-6.32, 0.0, 11.517], [0.0, 3.284, 11.517], [-3.16, 3.284, 11.517], [-6.32, 3.284, 11.517], [0.0, 0.0, 11.517], [-3.16, 0.0, 11.517], [-4.74, 1.642, 11.52], [-7.901, 1.642, 11.52], [-1.58, 4.926, 11.52], [-4.74, -1.642, 11.52], [-7.901, -1.642, 11.52], [-1.58, 1.642, 11.52], [-4.74, -1.642, 9.321], [-7.901, -1.642, 9.321], [-1.58, 1.642, 9.321], [-4.74, 1.642, 9.321], [-7.901, 1.642, 9.321], [-1.58, 4.926, 9.321], [-3.16, 0.0, 9.296], [-6.32, 0.0, 9.296], [0.0, 3.284, 9.296], [-3.16, 3.284, 9.296], [-6.32, 3.284, 9.296], [0.0, 0.0, 9.296], [-3.16, 3.284, 7.222], [-6.32, 3.284, 7.222], [0.0, 0.0, 7.222], [-3.16, 0.0, 7.222], [-6.32, 0.0, 7.222], [0.0, 3.284, 7.222], [-1.58, 4.926, 7.048], [-4.74, -1.642, 7.048], [-7.901, -1.642, 7.048], [-1.58, 1.642, 7.048], [-4.74, 1.642, 7.048], [-7.901, 1.642, 7.048]]}}], "notes_on_the_results": {"notes": ["in the slab's own method the sheet's conduction edge lies at +0.04 eV from the Fermi level, so with 0.1 eV of smearing electrons enter that band and hold the Fermi level there; the electron barrier uses HSE06's edge with its spin–orbit shift, which lies at +0.18 eV from that one", "the sheet is chemically bound, by over 1 J/m², so mixed states may lie in its gap, and the barriers only say where the free sheet's edges would lie"]}, "run_times": ["starting structure from the learned potential PET-MAD, 2 runs (63 to 75 atoms): 28 to 53 s each on 16 vCPUs (AMD EPYC).", "r²SCAN+rVV10 relaxation in our DFT code, 2 runs (63 to 75 atoms): 136 to 381 s each on 16 vCPUs (AMD EPYC, Intel Xeon).", "r²SCAN+rVV10 single point in our DFT code (63 atoms): 126 s on 16 vCPUs (AMD EPYC).", "r²SCAN+rVV10 single points on the whole and its two parts in our DFT code, 2 runs (63 to 75 atoms): 140 to 198 s each on 16 vCPUs (Intel Xeon).", "r²SCAN+rVV10 single point in our DFT code (75 atoms): 114 s on 60 vCPUs (Intel Xeon)."]}